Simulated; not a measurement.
{"material": "amorphous Si₅₂Ca₃₀Al₁₈ oxide", "family": "silicate glasses and oxynitrides", "design": {"base": "Si", "second": "Ca", "second_percent": 30, "third": "Al", "third_percent": 18, "fourth": null, "fourth_percent": 0, "nitrogen": 0}, "nominal_atomic_percent": {"Al": 6.9, "Ca": 11.49, "O": 61.69, "Si": 19.92}, "method": "One cell of this glass, which learned potentials quenched from the melt and DFT then relaxed. One cell's values scatter about the glass's. Springs kept the hot anions from pairing. So fast a quench leaves more disorder than a real glass has, and the composition may really crystallise or unmix. VASP then calculated the cells in r²SCAN+rVV10 at one k-point, without spin. A cell counts as relaxed if no force is over 0.15 eV/Å. A learned potential proposes how the ions follow a strain or a field, and directions in which it slides are pinned. That can leave one cell's modulus a fifth too high. The moduli are Voigt's averages, an upper bound. Neighbours are counted within 1.32 times the cation's usual distance to its three nearest anions, and their means are over the cations. The mean bond length averages each kind of bond's median. The formation energy is from the elements' crystals and molecules, whose runs had their own cutoff and k-meshes, with no correction. The electrons' responses are plain r²SCAN's. The spectrum is of independent electrons on a finer mesh, with the empty bands raised by HSE06's shift. Tauc's line is fitted where α is 30,000 to 200,000 per cm, and no gap is given where it ends well below the cells' lowest transitions. The index is at 633 nm, from ε∞ in a finite field, with that spectrum's dispersion.", "check_against_measurements": {"summary": "Against measurements on dense films and bulk glasses of oxides and oxynitrides, this method's mean error, and its root-mean-square error in a change, were: density 1% low and 5% (45 cases); Young's modulus 18% low and 21% (29 cases); index 1% high and 3% (34 cases); dielectric constant κ 3% low and 37% (76 cases); Tauc gap 13% low and 23% (31 cases, and 1 with no value). Over amorphous materials of all sorts, they were 1% high and 2% for 50 bond lengths, and 1% high and 13% for 53 coordination numbers. No formation energy or thermal conductivity was compared.", "properties": {"density": {"bar": "met", "least_change_taken_as_resolved": "12%"}, "Young's modulus": {"bar": "missed, with an error in a change of 21% (23% among films), against a bar of 11% and 64% for predicting no change", "least_change_taken_as_resolved": "26%"}, "refractive index": {"bar": "missed, with an error in a change of 4.1% among films, against a bar of 3.5% and 19% for predicting no change", "least_change_taken_as_resolved": "7%"}, "dielectric constant κ": {"bar": "missed, with an error in a change of 37% (45% among films), against a bar of 15% and 90% for predicting no change", "least_change_taken_as_resolved": "57%"}, "Tauc gap": {"bar": "missed, with an error in a change of 23%, against a bar of 9% and 39% for predicting no change", "least_change_taken_as_resolved": "26%"}, "mean bond length": {"bar": "missed, with an error in a change of 2.7% among films, against a bar of 2% and 22% for predicting no change", "least_change_taken_as_resolved": "4%"}, "mean coordination number": {"bar": "missed, with an error in a change of 13% (15% among films), against a bar of 10% and 69% for predicting no change", "least_change_taken_as_resolved": "17%"}}}, "atoms_in_the_cell": {"Al": 6, "Ca": 12, "O": 61, "Si": 20}, "density_g_per_cm3": 2.637, "youngs_modulus_gpa": 66.326, "mean_coordination": 4.763, "mean_bond_length_angstrom": 1.973, "formation_energy_ev_per_atom": -3.166, "static_dielectric_constant": 6.783, "refractive_index": 1.582, "tauc_gap_ev": 6.491, "bulk_modulus_gpa": 50.002, "shear_modulus_gpa": 25.93, "electronic_dielectric_constant": 2.467, "hse06_gap_between_levels_at_gamma_ev": 5.495, "failures": [], "structure_from_the_learned_potential": {"cubic_cell_side_angstrom": 11.142, "positions_angstrom": {"Al": [[10.823, 3.56, 7.027], [6.773, 6.08, 5.29], [0.54, 8.161, 10.737], [1.333, 11.095, 11.118], [3.081, 0.24, 6.079], [7.394, 5.01, 10.079]], "Ca": [[10.598, 5.106, 0.636], [5.512, 8.646, 6.617], [3.744, 5.019, 0.819], [2.633, 1.33, 2.449], [2.209, 7.504, 5.041], [1.891, 6.346, 8.38], [10.597, 9.633, 7.965], [3.648, 8.665, 0.92], [7.563, 4.211, 2.576], [2.423, 1.717, 8.752], [6.105, 0.432, 1.073], [7.099, 0.869, 8.963]], "O": [[7.358, 8.43, 2.889], [7.429, 4.504, 8.437], [2.672, 5.723, 6.229], [7.306, 4.503, 5.721], [7.947, 1.069, 11.105], [9.152, 3.137, 6.999], [6.172, 10.896, 3.641], [9.544, 0.346, 2.967], [1.34, 8.618, 8.934], [0.604, 3.099, 5.651], [5.755, 5.492, 10.433], [3.888, 10.536, 2.519], [4.15, 10.291, 5.258], [0.487, 0.653, 1.323], [9.876, 2.534, 10.1], [1.549, 9.431, 0.264], [4.186, 5.608, 8.316], [9.675, 7.792, 3.757], [3.227, 3.327, 10.141], [0.345, 2.388, 8.164], [9.494, 5.28, 2.75], [5.277, 6.418, 6.109], [3.41, 6.783, 10.437], [0.621, 6.318, 3.686], [0.101, 6.456, 9.895], [5.494, 7.809, 9.054], [6.441, 6.037, 3.56], [0.026, 5.216, 7.453], [8.684, 6.18, 10.336], [0.328, 7.718, 6.438], [9.425, 7.113, 7.889], [5.053, 8.435, 3.86], [10.577, 0.65, 5.343], [0.492, 0.405, 9.662], [0.297, 7.273, 1.178], [4.116, 2.682, 1.431], [5.263, 1.541, 10.376], [9.776, 5.854, 5.403], [5.271, 7.128, 1.504], [10.022, 8.585, 10.004], [2.1, 10.67, 7.368], [9.401, 0.481, 8.363], [8.724, 9.886, 4.898], [9.672, 2.543, 1.503], [4.001, 1.434, 7.014], [2.632, 7.436, 2.629], [1.614, 5.113, 1.534], [5.621, 9.715, 11.02], [0.367, 2.106, 3.314], [4.527, 3.892, 6.349], [3.704, 9.771, 9.288], [7.513, 7.695, 5.441], [2.057, 0.987, 4.868], [7.977, 1.224, 4.907], [6.557, 2.414, 7.197], [7.918, 3.823, 0.19], [2.797, 0.934, 11.134], [3.254, 8.301, 7.108], [5.396, 1.92, 4.88], [6.142, 10.129, 8.299], [6.857, 2.096, 2.665]], "Si": [[10.546, 1.375, 2.221], [1.365, 6.572, 2.201], [9.21, 0.238, 4.557], [2.606, 9.303, 8.177], [9.745, 7.049, 9.508], [7.673, 3.701, 7.079], [5.321, 9.424, 9.495], [4.756, 10.05, 3.768], [4.145, 5.418, 6.696], [6.005, 7.466, 2.839], [3.942, 2.184, 11.027], [4.75, 6.455, 9.604], [10.497, 1.422, 9.043], [6.614, 1.302, 4.006], [8.745, 2.409, 0.132], [5.128, 2.426, 6.395], [8.299, 8.458, 4.225], [0.609, 1.731, 4.889], [10.148, 6.239, 3.845], [10.474, 6.506, 6.736]]}}, "structure_relaxed_by_dft": {"cubic_cell_side_angstrom": 11.114, "positions_angstrom": {"Al": [[10.802, 3.559, 7.017], [6.749, 6.058, 5.264], [0.535, 8.144, 10.718], [1.345, 11.071, 11.102], [3.066, 0.228, 6.068], [7.361, 4.994, 10.049]], "Ca": [[10.575, 5.073, 0.627], [5.492, 8.619, 6.598], [3.755, 5.02, 0.847], [2.641, 1.36, 2.447], [2.199, 7.492, 5.028], [1.878, 6.332, 8.369], [10.571, 9.61, 7.945], [3.636, 8.652, 0.919], [7.527, 4.209, 2.545], [2.431, 1.703, 8.741], [6.099, 0.423, 1.067], [7.088, 0.862, 8.934]], "O": [[7.35, 8.417, 2.866], [7.409, 4.516, 8.401], [2.638, 5.706, 6.208], [7.276, 4.477, 5.686], [7.941, 1.042, 11.075], [9.135, 3.128, 6.983], [6.171, 10.864, 3.64], [9.522, 0.353, 2.968], [1.327, 8.59, 8.932], [0.617, 3.125, 5.638], [5.724, 5.466, 10.41], [3.879, 10.524, 2.51], [4.139, 10.253, 5.25], [0.489, 0.671, 1.312], [9.854, 2.532, 10.068], [1.548, 9.408, 0.28], [4.165, 5.594, 8.29], [9.663, 7.767, 3.742], [3.227, 3.327, 10.108], [0.358, 2.382, 8.144], [9.47, 5.256, 2.735], [5.25, 6.397, 6.074], [3.378, 6.77, 10.412], [0.628, 6.282, 3.682], [0.085, 6.437, 9.881], [5.468, 7.789, 9.035], [6.425, 6.024, 3.533], [0.025, 5.211, 7.454], [8.643, 6.165, 10.326], [0.322, 7.711, 6.422], [9.392, 7.098, 7.877], [5.045, 8.413, 3.833], [10.567, 0.663, 5.345], [0.504, 0.4, 9.642], [0.3, 7.244, 1.181], [4.132, 2.696, 1.428], [5.268, 1.538, 10.341], [9.747, 5.832, 5.395], [5.26, 7.113, 1.474], [9.992, 8.573, 9.992], [2.073, 10.63, 7.345], [9.385, 0.473, 8.336], [8.719, 9.86, 4.895], [9.644, 2.55, 1.499], [3.995, 1.409, 7.008], [2.643, 7.396, 2.622], [1.612, 5.077, 1.523], [5.603, 9.693, 11.0], [0.367, 2.115, 3.31], [4.499, 3.876, 6.331], [3.683, 9.758, 9.273], [7.492, 7.668, 5.415], [2.064, 0.993, 4.855], [7.957, 1.223, 4.918], [6.54, 2.406, 7.183], [7.88, 3.801, 0.176], [2.807, 0.941, 0.007], [3.242, 8.267, 7.105], [5.374, 1.911, 4.862], [6.114, 10.108, 8.266], [6.854, 2.092, 2.654]], "Si": [[10.522, 1.381, 2.217], [1.368, 6.537, 2.196], [9.198, 0.244, 4.562], [2.586, 9.275, 8.166], [9.703, 7.04, 9.5], [7.653, 3.691, 7.052], [5.3, 9.407, 9.472], [4.749, 10.029, 3.758], [4.116, 5.402, 6.671], [5.999, 7.453, 2.809], [3.952, 2.191, 10.998], [4.722, 6.433, 9.581], [10.481, 1.415, 9.018], [6.607, 1.302, 3.999], [8.722, 2.396, 0.127], [5.108, 2.414, 6.382], [8.288, 8.441, 4.207], [0.62, 1.749, 4.886], [10.126, 6.211, 3.836], [10.442, 6.493, 6.726]]}}, "run_times": ["melt and quench on the learned potential PET-MAD-S 1.6 (with VASP's single points, to correct its pressure), 6 runs (99 to 102 atoms): 4,414 to 6,978 s each on 4 vCPUs (AMD EPYC, Intel Xeon).", "r²SCAN+rVV10 relaxation in VASP, 6 runs (99 to 102 atoms): 328 to 1,192 s each on 16 vCPUs (AMD EPYC, Intel Xeon).", "r²SCAN response to a field in VASP, 4 runs (99 to 102 atoms): 931 to 1,801 s each on 16 vCPUs (AMD EPYC, Intel Xeon).", "r²SCAN+rVV10 force constants in VASP, 4 runs (99 to 102 atoms): 533 to 1,017 s each on 16 vCPUs (AMD EPYC).", "r²SCAN+rVV10 elastic constants in VASP, 6 runs (99 to 102 atoms): 750 to 1,429 s each on 16 vCPUs (AMD EPYC, Intel Xeon).", "HSE06 levels in VASP, 4 runs (99 to 102 atoms): 139 to 225 s each on 16 vCPUs (AMD EPYC, Intel Xeon).", "r²SCAN optical spectrum in VASP, 4 runs (99 to 102 atoms): 500 to 908 s each on 16 vCPUs (AMD EPYC, Intel Xeon)."]}